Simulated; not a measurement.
{"series": "The size of Nb on a site of Al in metals", "what_changes": "the host", "about": "These values are gathered from the members' own records, and the series may have further members that aren't given here. A pair of members is compared in the methods that have both. The methods disagree on it if two put it in opposite orders, each by more than any stated margin, and it's otherwise too close to tell if one is within that margin. Signs are counted likewise. A percentage is null where the mean size is within the margin. Agreement between methods doesn't show that they're right.", "quantities": [{"quantity": "the relaxation volume, in Å³", "methods_and_checks": ["Plane-wave PAW DFT, from supercells' stresses, with each method on its own lattice. On about 4×4×4 k-points the main method (PBEsol, or RPBE in Fe, Co and Ni) missed 63 measured volumes of solutes and vacancies in elemental metals by just over 25% of their mean size on average, with every clear sign right, which narrowly fails a mark that was set beforehand. It was worst in iron and for both vacancies that were checked, whose contractions came out about twice the measured ones. No compound was checked. The series' departures from straight lines depend on the k-mesh, and are unsure."], "members": [{"member": "B2 NiAl", "PBEsol": 6.6, "r²SCAN": 7.1, "RPBE": 6.9}, {"member": "B2 RuAl", "PBEsol": 4.8, "r²SCAN": 5.3, "RPBE": 5.1}, {"member": "L1₂ Al3Sc", "PBEsol": 6.9, "r²SCAN": 7.5, "RPBE": 7.6}, {"member": "θ-phase CuAl2", "PBEsol": 0.1, "r²SCAN": 1.9, "RPBE": 0.3}], "agreement": {"margin": 0.7, "all methods": {"on_each_member's_sign": {"agree": 3, "disagree": 0, "too_close_to_tell": 1}, "on_each_pair's_order": {"agree": 5, "disagree": 0, "too_close_to_tell": 1}}, "r²SCAN against PBEsol": {"on_each_member's_sign": {"agree": 3, "disagree": 0, "too_close_to_tell": 1}, "on_each_pair's_order": {"agree": 5, "disagree": 0, "too_close_to_tell": 1}, "mean_difference": 0.85, "mean_absolute_difference_as_percent_of_the_mean_size": 18.5, "mean_absolute_difference_in_changes_between_members_as_percent_of_their_mean_size": 18.0}, "RPBE against PBEsol": {"on_each_member's_sign": {"agree": 3, "disagree": 0, "too_close_to_tell": 1}, "on_each_pair's_order": {"agree": 5, "disagree": 0, "too_close_to_tell": 1}, "mean_difference": 0.375, "mean_absolute_difference_as_percent_of_the_mean_size": 8.2, "mean_absolute_difference_in_changes_between_members_as_percent_of_their_mean_size": 6.8}}}]}